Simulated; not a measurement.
{"what": "One Ar atom of 25 eV hits bare Mo(110), along the normal, as an ion from a plasma would", "aimed_at": "point 2 of an evenly scattered sequence", "series": "Other records change one of the energy, the projectile, the angle, the aim and the surface.", "method": "Born–Oppenheimer dynamics on r²SCAN forces from plane-wave PAW DFT in VASP, at a cutoff of 400 eV, with the PAW files Mo_sv_GW and Ar_GW, the Γ point, Gaussian smearing of 0.2 eV and no dipole correction. Our script moved the atoms by velocity Verlet, with a varying time step. The slab was relaxed in r²SCAN, to forces of 0.03 eV/Å, and starts at rest, with no thermal or zero-point motion. The Ar arrives as a neutral atom with 25 eV far from the surface, and stands for an ion that has been neutralised on its way in. The atoms at the slab's back are on weak springs, with friction and a mass of at least 16 daltons, so that they take up the shock as a deep solid would. Atoms over 5.4 Å to the side of the first contact have a weaker friction, which takes up what would have spread sideways, unless the projectile has touched them or they're off their sites. Spin-polarised states are tried as atoms come loose, but only for H and for those with two or more unpaired electrons when free, and not always for fast ones, which can be taken out from 1 Å beyond a bond's length. If a trial's state is lower, and the atom or group that gains the moment is loose, that gets the difference back as motion, having been pulled back by too high a state. Otherwise the difference is lost. Whatever comes clear of the slab is taken out of the cell, and its energy is corrected for the rest of its way by calculating it and the slab apart. The run ends 60 fs after the last atom had 1 eV or was on its way out, or at a limit of time or steps. It goes on for up to 510 fs after the hardest collision while a halogen, or a projectile heavier than He, is driven in and most of the energy is potential, since it may then rebound. If a bond has changed, an atom other than H is over 2 Å from its place, or the slab has gained or lost an atom, it's then relaxed with its back held, which is a sudden quench.", "surface": "The slab was cut from the bulk crystal, with 5 atomic layers. The lowest 2 are held at the bulk's places. For this impact it was repeated sideways, to 2.17 times the area. The cell is Mo₁₃₀, over 182 Å², and 8.8 Å thick. Here only 26 atoms count as its back, and the rest are free.", "known_errors": "This is one trajectory, and no yield or mean. The first collision changes smoothly with the aim and the energy, but what leaves and what damage stays can change wholly with a shift of a few tenths of an Å, as a real surface's vibrations would bring. The surface is undamaged, where one under a plasma is soon disordered. The electrons stay in their ground state, so an ion's neutralisation energy and any heating of the electrons are left out. Along the part of its path that lies no more than 1 Å outside the slab, Lindhard and Scharff's formula puts the projectile's loss to them at 0.6 eV (3% of its energy), which is only a rough guide for so slow an atom. The usual cells' sizes and frictions were tested with the learned potential NEP89 and a ZBL repulsion, on 780 impacts of Ar at 25 to 75 eV on 13 surfaces, against cells of about 800 to 1,500 atoms, which for the amorphous ones were wider but no deeper. The projectile's fate was the same in 97%, and the energy that it kept differed by a mean 0.4% of the impact's. Where either cell lost an atom off its top, both lost as many in about 70%. The counts of broken bonds differed by 28% of their mean. In r²SCAN this method passed our check against measured scattering and trapping of noble gases on Pt and W, which doesn't test damage or sputtering. For Xe of 4 to 14 eV on Pt(111), the 89 of 96 trajectories that left at the measured angles lost a mean 47% of their energy, against 53% measured at 800 K (Rettner, Barker and Bethune, Phys. Rev. Lett. 67, 2183 (1991), read off a later replot). Their mean error was 11% of the loss, and 34% of its larger changes, of which 94% had the right sign. That met the mark that we had set beforehand. Of He atoms of 8, 15 and 25 eV on W(100), in a narrower cell of 64 atoms with the c(2×2) reconstruction, 0 of 32, 4 of 32, 9 of 32 weren't reflected, which a thin slab and a short run overstate, against 1%, 6%, 20% measured (van Gorkum and Kornelsen, Radiat. Eff. 52, 25 (1980)). That met the mark that we had set beforehand.", "depths": "Depths count down from the host's top, which is the highest atom of its own elements in the slab at rest, outside any loose molecule, and are negative above that. Bonds are judged by distance.", "first_atoms_near_the_line_of_flight_in_r²SCAN": [{"atom": "Mo", "depth_Å": 0.0, "off_the_line_by_Å": 1.56, "bonded_to": "10 Mo", "its_shortest_bond_Å": 2.64, "Bader_charge_e": -0.06}, {"atom": "Mo", "depth_Å": 0.0, "off_the_line_by_Å": 1.68, "bonded_to": "10 Mo", "its_shortest_bond_Å": 2.64, "Bader_charge_e": -0.06}, {"atom": "Mo", "depth_Å": 0.0, "off_the_line_by_Å": 1.73, "bonded_to": "10 Mo", "its_shortest_bond_Å": 2.64, "Bader_charge_e": -0.06}, {"atom": "Mo", "depth_Å": 2.12, "off_the_line_by_Å": 0.66, "bonded_to": "14 Mo", "its_shortest_bond_Å": 2.64, "Bader_charge_e": 0.06}], "outcome_in_r²SCAN": "The Ar is reflected, and keeps 2.20 eV (8.8% of its energy). Nothing else leaves within 499 fs. No bond is left broken or new.", "the_trajectory_in_r²SCAN": {"fs": 499, "steps": 118, "the_projectile's_greatest_depth_Å": 0.0, "its_closest_approaches_Å": {"Mo": 1.8}, "what_came_clear": [{"what": "Ar", "through": "the top", "clear_after_fs": 204, "kinetic_energy_far_away_eV": 2.2, "degrees_from_the_normal": 2, "turned_by_degrees": 178, "cost_of_the_rest_of_its_way_when_taken_out_eV": 0.04}], "greatest_kinetic_energy_of_one_of_the_slab's_atoms_eV": {"Mo": {"in_the_trajectory": 5.07, "from_a_head-on_collision_of_two_free_atoms": 20.75}}, "where_the_energy_is_at_the_end_eV": {"the_motion_of_all_that_left": 2.2, "the_motion_of_all_that_stayed": 5.38, "potential_energy": 8.04, "taken_up_by_friction": 9.5, "lost_by_the_total's_error": -0.11}, "some_steps": {"columns": ["fs", "the projectile's depth, Å", "its kinetic energy, eV", "its nearest atom, Å", "the slab's kinetic energy, eV", "the potential energy, eV"], "rows": [[1.2, -3.92, 25.03, "Mo 4.22", 0.0, -0.03], [7.1, -3.27, 24.98, "Mo 3.63", 0.0, 0.04], [13.0, -2.62, 24.62, "Mo 3.05", 0.0, 0.38], [19.0, -1.97, 23.48, "Mo 2.52", 0.01, 1.52], [25.3, -1.33, 19.55, "Mo 2.06", 0.08, 5.35], [32.8, -0.7, 9.37, "Mo 1.80", 1.54, 14.13], [49.7, -0.09, 0.83, "Mo 1.97", 12.6, 11.49], [118.2, -1.04, 1.7, "Mo 3.02", 6.32, 16.6], [139.9, -1.7, 2.06, "Mo 3.34", 4.57, 17.32], [160.2, -2.35, 2.2, "Mo 3.71", 5.7, 15.43], [199.8, -3.65, 2.24, "Mo 4.56", 6.99, 12.9], [244.9, null, null, null, 8.89, 9.75], [493.4, null, null, null, 5.42, 8.1]]}}, "the_hardest_collision": {"about": "The step with the greatest force on the projectile, before anything had left. Its potential energy counts from the slab at rest and the projectile far away, and is a single point in each method on r²SCAN's structures. ", "fs": 32.8, "depth_Å": -0.7, "nearest_atom": "Mo", "distance_Å": 1.8, "r²SCAN_force_eV_per_Å": 21.6, "the_projectile's_kinetic_energy_eV": 9.37, "potential_energy_eV": {"r²SCAN": 14.12, "r²SCAN+rVV10": 13.9, "PBEsol": 12.93, "RPBE": 14.94}, "the_methods'_spread": "2.01 eV, which is 8% of the impact's energy"}, "starting_structure": {"about": "36 atoms at and beneath the first contact, relaxed in r²SCAN. All places are in Cartesian Å, with x and y from the aim, and z from the host's top. The line of flight crosses x = y = 0 at z = 2.00.", "cell": [[8.532, -10.725, 0.0], [13.745, 4.022, 0.0], [0.0, 0.0, 22.8]], "atoms": ["Mo -0.69 1.40 0.00", "Mo 1.68 0.06 0.00", "Mo -1.17 -1.28 0.00", "Mo 1.20 -2.62 0.00", "Mo 2.15 2.74 0.00", "Mo -3.54 0.06 0.00", "Mo -0.22 4.08 0.00", "Mo -3.06 2.74 0.00", "Mo 4.04 -1.28 0.00", "Mo -1.64 -3.96 0.00", "Mo 4.52 1.40 0.00", "Mo -4.01 -2.62 0.00", "Mo 3.57 -3.96 0.00", "Mo 0.73 -5.30 0.00", "Mo 0.25 -0.61 -2.12", "Mo 0.73 2.07 -2.12", "Mo -2.12 0.73 -2.12", "Mo 3.10 0.73 -2.12", "Mo -2.59 -1.95 -2.12", "Mo 2.62 -1.95 -2.12", "Mo -0.22 -3.29 -2.12", "Mo -1.64 3.41 -2.12", "Mo 1.20 4.75 -2.12", "Mo 3.57 3.41 -2.12", "Mo -4.49 2.07 -2.12", "Mo -4.96 -0.61 -2.12", "Mo 2.15 -4.63 -2.12", "Mo 5.47 -0.61 -2.12", "Mo -3.07 -4.63 -2.12", "Mo -0.70 1.40 -4.37", "Mo 1.67 0.06 -4.37", "Mo -1.17 -1.28 -4.37", "Mo 1.20 -2.62 -4.37", "Mo 2.15 2.74 -4.37", "Mo -3.54 0.06 -4.37", "Mo -0.22 4.08 -4.37"]}, "run_times": ["r²SCAN relaxation in VASP, 2 runs (130 atoms): 4,029 to 4,378 s each on 32 vCPUs (AMD EPYC).", "single points of a free atom or molecule in VASP, in several spin states (r²SCAN) (1 atoms): 32 s on 16 vCPUs (AMD EPYC).", "a leg of a r²SCAN trajectory in VASP, 3 runs (131 atoms): 11,576 to 12,794 s each on 32 vCPUs (AMD EPYC, Intel Xeon).", "single points in VASP (r²SCAN, r²SCAN+rVV10, PBEsol, RPBE), 2 runs (130 to 131 atoms): 2,578 to 2,795 s each on 32 vCPUs (AMD EPYC).", "single points of a free atom or molecule in VASP, in several spin states (r²SCAN, r²SCAN+rVV10, PBEsol, RPBE) (1 atoms): 54 s on 16 vCPUs (AMD EPYC).", "r²SCAN single point in VASP, with Bader's charges by critic2 (130 atoms): 1,314 s on 32 vCPUs (AMD EPYC)."]}